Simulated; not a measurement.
{"formula": "RhPt5Zn4", "space_group": "P4/mmm", "property": "relaxed structure and formation energy", "method": {"name": "r²SCAN", "program": "our DFT code", "known_error": "On alloys and other crystals with few anions or none in our tests, it missed measured formation enthalpies by 0.05 eV per atom and volumes by 1.5% on average. Its competing phases and elements may have used any of our builds. Put on one zero, their energies agreed within 0.13 meV per atom in nine of ten, but about one magnetic run in fifty ended in another state."}, "notes": ["A learned potential took the relaxation's first steps, and DFT finished it. No distortion of lower symmetry was looked for, except any that an order of spins or orbitals brings, so the crystal may be unstable against one.", "The values with spin–orbit coupling rest on a further run, with no atom moved and the spins started along c. All the others leave it out. In our tests on six compounds, our DFT code and VASP differed by 0.01 eV per atom on average in the coupling's effect on the formation energy.", "The hull is built from a list of measured and predicted phases of these elements, in the same method. Most of those were relaxed by a learned potential and then loosely by DFT, which in a few left the potential's cell as it was.", "In our tests the cohesive energies of 22 transition metals missed by 0.4 eV per atom on average, and a compound carries its elements' errors in proportion.", "The states at the Fermi level are averaged over about 0.1 eV.", "A label such as Pt1 counts that element's sites, in the structure's order.", "The formation energy is relative to fcc Rh, fcc Pt and hcp Zn.", "Our list of phases has no other structure of this formula, so none was compared.", "The magnetic orders were compared without spin–orbit coupling, which is strong on Rh, and can change which is lowest.", "r²SCAN can give a metal moments that are too large, or that the real one lacks, and can choose the wrong order."], "structure": {"cell": {"a": 2.814, "c": 18.026}, "sites": [["Rh", "1a", 0, 0, 0], ["Pt", "1d", 0.5, 0.5, 0.5], ["Pt", "2h", 0.5, 0.5, 0.1062], ["Pt", "2h", 0.5, 0.5, 0.3035], ["Zn", "2g", 0, 0, 0.2044], ["Zn", "2g", 0, 0, 0.4016]], "relaxed_in": "r²SCAN", "before_relaxation": {"source": "a calculated one from the Alexandria database", "space_group": "P4/mmm", "cell": {"a": 2.849, "c": 18.115}, "sites": [["Rh", "1a", 0, 0, 0], ["Pt", "1d", 0.5, 0.5, 0.5], ["Pt", "2h", 0.5, 0.5, 0.1065], ["Pt", "2h", 0.5, 0.5, 0.3034], ["Zn", "2g", 0, 0, 0.2042], ["Zn", "2g", 0, 0, 0.4016]]}}, "values": {"formation_energy_eV_per_atom": -0.497, "energy_above_hull_meV_per_atom": 20, "cohesive_energy_eV_per_atom": 4.47, "band_gap_eV": 0.0, "states_at_fermi_level_per_eV_per_atom": 0.36, "unenhanced_sommerfeld_coefficient_mJ_per_K2_per_mol_of_atoms": 0.86, "density_g_per_cm3": 15.58, "volume_Å3_per_atom": 14.28, "magnetic_order": "ferromagnetic", "kind_of_order_is_decided_in_this_method": true, "net_moment_μB_per_formula_unit": 1.66, "formation_energy_with_spin_orbit_eV_per_atom": -0.47, "band_gap_with_spin_orbit_eV": 0.0, "states_at_fermi_level_with_spin_orbit_per_eV_per_atom": 0.39, "dimensions_of_bonding": 3, "is_polar": false, "nearest_neighbours_Å": {"Pt–Zn": 2.66, "Rh–Pt": 2.76}, "neighbours": {"Rh": "8 Pt at 2.76 Å and 4 Rh at 2.81 Å [cuboctahedron]", "Pt1": "8 Zn at 2.67 Å and 4 Pt at 2.81 Å [cuboctahedron]", "Pt2": "4 Zn at 2.66 Å, 4 Rh at 2.76 Å and 4 Pt at 2.81 Å [cuboctahedron]", "Pt3": "8 Zn (4 at 2.66 and 4 at 2.67 Å) and 4 Pt at 2.81 Å [cuboctahedron]", "Zn1": "8 Pt (4 at 2.66 and 4 at 2.67 Å) and 4 Zn at 2.81 Å [cuboctahedron]", "Zn2": "8 Pt (4 at 2.66 and 4 at 2.67 Å) and 4 Zn at 2.81 Å [cuboctahedron]"}, "shortest_distances_of_other_pairs_Å": {"Rh–Zn": 3.68}, "lowest_mixture_of_other_formulas": [{"formula": "PtZn", "space_group": "P4/mmm", "share_of_atoms": 0.6, "formation_energy_eV_per_atom": -0.632, "structure_is_from": "the Materials Project"}, {"formula": "RhPt2Zn", "space_group": "Cmmm", "share_of_atoms": 0.4, "formation_energy_eV_per_atom": -0.345, "structure_is_from": "Alexandria"}], "energy_above_that_mixture_meV_per_atom": 20}, "run_times": {"relaxation_and_ground_state": ["The learned potential PET-MAD, first guess at the structure, which DFT may not use (10 atoms): 11 s on 4 vCPUs (AMD EPYC).", "Our DFT code, r²SCAN single point, 8 runs: from 9 s (10 atoms, 64 k-points, spin-polarised) to 28 s (20 atoms, 121 k-points, spin-polarised, light settings) on 4 vCPUs (AMD EPYC), summing to 2.6 min.", "Our DFT code, r²SCAN single point, 11 runs (spin-polarised): from 8 s (10 atoms, 648 k-points, light settings) to 67 s (40 atoms, 100 k-points, light settings) on 16 vCPUs (AMD EPYC), summing to 5.4 min.", "Our DFT code, r²SCAN relaxation (10 atoms, 507 k-points, spin-polarised, 4 steps): 15 s on 16 vCPUs (AMD EPYC).", "Our DFT code, r²SCAN single point with band energies (10 atoms, 676 k-points, bands at 181 k-points, spin-polarised): 22 s on 16 vCPUs (AMD EPYC).", "Our DFT code, r²SCAN single point with density of states (10 atoms, 162 k-points, 1,296-point k-mesh for the density of states, spin-polarised): 15 s on 16 vCPUs (AMD EPYC).", "Our DFT code, r²SCAN+SOC single point with density of states (10 atoms, 162 k-points, 1,296-point k-mesh for the density of states): 32 s on 16 vCPUs (AMD EPYC).", "Together these used 2.0 vCPU-hours."]}}